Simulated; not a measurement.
{"formula": "La2Mg6Sn3", "space_group": "P-62m", "property": "orbital make-up of the electronic states", "method": {"name": "r²SCAN, with Löwdin's projections of the states", "program": "our DFT code", "known_error": "In our tests on 61 crystals, our DFT code and VASP agreed within 0.05 eV on a centre and 1 point on a share nine times in ten, but another choice of orbitals often changes a share by 10 to 60% of itself, and typically moves a centre by 0.1 eV, or by 0.3 for an early metal's d and 0.7 for a metal's p."}, "notes": ["Our DFT code projects the states on free atoms' orbitals, made orthogonal by Löwdin's method, and our own script averages over energy, so counts and shares are approximate.", "A shell's centre is the mean energy of the middle 80% of its filled states, over all its element's atoms, and its marks are the means around their 10% and 90% points. Its count includes its share of the bonds, so a formally empty shell has one too.", "Energies are from the Fermi level, and states are counted down to −12 eV, or −17 for La 5d, Sn 5s and Sn 5p. A shell may have gaps between its marks, so its centre is a mean and needn't be a level. Weight in a distant band can pull a mark far out, and the centre too.", "Densities of states are of both spins, and are converged to about 5%, except beside narrow peaks and in dips. Those at the Fermi level are averaged over about 0.1 eV, so beside a steep edge they take in its tail.", "The d shell of La is wide enough to take in part of the neighbours' states, so its weight in the filled states and at the Fermi level can be too high.", "The f shell of La is empty in the free atom, so its count is mixed in from other states, and its weight in the filled states and at the Fermi level depends much on the projection.", "These states are calculated without spin–orbit coupling, which would split Sn 5p."], "caution": "Some of these results are doubtful; see the notes after them.", "values": {"filled_shells": {"La 5d": {"electrons_per_atom": 2.4, "centre_eV": -1.86, "lower_mark_eV": -5.7, "upper_mark_eV": -0.4}, "La 4f": {"electrons_per_atom": 0.2, "centre_eV": -1.26, "lower_mark_eV": -3.5, "upper_mark_eV": -0.3}, "Sn 5s": {"electrons_per_atom": 1.6, "centre_eV": -7.67, "lower_mark_eV": -8.4, "upper_mark_eV": -4.4}, "Sn 5p": {"electrons_per_atom": 3.8, "centre_eV": -2.29, "lower_mark_eV": -4.1, "upper_mark_eV": -0.9}}, "states_at_the_fermi_level_per_eV_per_atom": 0.17, "mean_states_per_eV_per_atom_in_ranges_from_the_fermi_level": {"−1.5 to 0 eV": 0.46, "−0.3 to 0 eV": 0.18, "0 to 0.3 eV": 0.2, "0 to 1.5 eV": 0.65}, "shares_at_the_fermi_level_percent": {"La 5d": 36, "Sn 5p": 16, "La 4f": 5, "Sn 5s": 2, "the rest": 42}, "states_at_the_fermi_level_per_eV_per_atom_of_its_element": {"La 5d": 0.34, "La 4f": 0.044, "Sn 5s": 0.01, "Sn 5p": 0.099}}, "structure": {"cell": {"a": 8.585, "c": 4.563}, "sites": [["La", "2c", "1/3", "2/3", 0], ["Mg", "3f", 0.1982, 0, 0], ["Mg", "3g", 0.7191, 0, 0.5], ["Sn", "3g", 0.3924, 0, 0.5]], "relaxed_in": "r²SCAN", "starting_structure": "a calculated one from the Open Quantum Materials Database"}, "ground_state": {"method": "r²SCAN", "program": "our DFT code", "energy_above_hull_meV_per_atom": 25, "magnetic_order": "none"}, "notes_on_the_results": {"notes": ["Within 1.5 eV of the Fermi level the density of states, per eV and atom and averaged over about 0.1 eV, is highest (2.77) at the upper end of that range. Within 1.5 eV of the Fermi level it is lowest (0.15) at −0.05 eV.", "The rest of the states lies in shells that aren't named, such as most elements' outer s, or in no orbital, as between the atoms. At the Fermi level it is so large that the named shells are a poor description. Most metals' empty p shells aren't projected on, so their neighbours' counts and shares take in part of that weight."]}, "run_times": {"this_property": ["Our DFT code, r²SCAN single point with density of states (11 atoms, 200 k-points, 1,215-point k-mesh for the density of states): 35 s on 16 vCPUs (AMD EPYC)."]}}